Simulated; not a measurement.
{"formula": "BaAg2SnS4", "space_group": "I222", "property": "relaxed structure and ground state", "method": {"name": "r²SCAN", "program": "VASP 6.6.1", "in_general": "The crystal is relaxed with density functional theory in VASP, a plane-wave PAW code, using r²SCAN, a meta-GGA functional, with spin. DFT starts from a learned potential's guess (PET-MAD or PET-OMat) where that lies near the starting structure, and from the starting structure too where the guess goes far. A few collinear magnetic orders are tried wherever a moment survives, and the relaxation keeps the starting symmetry unless such an order lowers it. All this is at 0 K, for perfectly ordered crystals, without zero-point energy, spin–orbit coupling, a Hubbard U or long-range dispersion forces. VASP gives the energies, forces and stresses, and our own optimiser moves the atoms and the cell, with the stress corrected for the finite cutoff."}, "structure": {"cell": {"a": 6.858, "b": 7.232, "c": 8.202}, "sites": [["Ag", "4i", 0, 0, 0.3145], ["Ba", "2b", 0.5, 0, 0], ["Sn", "2d", 0, 0.5, 0], ["S", "8k", 0.2031, 0.3088, 0.1696]], "relaxed_in": "r²SCAN", "starting_structure": "a measured one from the Crystallography Open Database", "before_relaxation": {"space_group": "I222", "cell": {"a": 6.854, "b": 7.127, "c": 8.117}, "sites": [["Ag", "4i", 0, 0, 0.2959], ["Ba", "2b", 0.5, 0, 0], ["Sn", "2d", 0, 0.5, 0], ["S", "8k", 0.2016, 0.3057, 0.1681]]}}, "values": {"volume_Å3_per_atom": 25.42, "density_g_per_cm3": 4.9, "formation_energy_eV_per_atom": -0.932, "cohesive_energy_eV_per_atom": 3.77, "band_gap_eV": 0.83, "least_direct_gap_eV": 1.31, "magnetic_order": "none"}, "measured": ["Measured at an unlisted temperature: a = 6.854 Å, b = 7.127 Å and c = 8.117 Å (Teske and Vetter, Zeitschrift für anorganische und allgemeine Chemie 427, 200, 1976; COD 1509717). The relaxed volume is 2.6% larger. In the measured cell, the relaxed fractional coordinates put every atom within 0.16 Å of its measured place."], "notes_on_the_results": {"notes": ["Relaxed BaAg₂SnS₄: space group I222, 8 atoms in the primitive cell, 25.42 Å³ per atom, 4.90 g/cm³", "Neighbours: Ag has 4 S (2 at 2.46 and 2 at 2.89 Å, the nearest two 174° apart) and 1 Ag at 3.04 Å [AgS₄, with angles of 89, 93, 131 and 174°]. Ba has 8 S (4 at 3.33 and 4 at 3.35 Å) [BaS₈ triangular dodecahedron]. Sn has 4 S at 2.41 Å [SnS₄ tetrahedron]. S has 1 Sn at 2.41 Å, 2 Ag at 2.46 and 2.89 Å and 2 Ba at 3.33 and 3.35 Å. The shortest Ag–Sn distance is 3.75 Å and Ag–Ba 3.92 Å.", "DFT ends in this structure both from the starting structure and from a learned potential's guess.", "Formation energy: −0.932 eV per atom, from fcc Ag (space group Fm-3m), bcc Ba (space group Im-3m), grey Sn (space group Fd-3m) and orthorhombic S₈ (space group Fddd).", "Magnetism: no moments survive from a start with parallel spins.", "Band gap (r²SCAN): 0.83 eV, indirect, from the zone-boundary point k = (0, 0, 1) to Γ. The least direct gap is 1.31 eV, at the zone-boundary point k = (0, 0, 1). Here k is in the reciprocal axes of the conventional cell."]}, "run_times": {"this_calculation": ["VASP, r²SCAN single point, 3 runs (8 atoms): from 95 s (3×3×3 k-mesh, spin-polarised, light settings) to 3.6 min (108 k-points) on 4 vCPUs (Intel Xeon), summing to 6.8 min.", "The learned potential PET-OMat, finite-difference Hessian to precondition DFT's relaxation, 3 runs (8 atoms): 8 to 10 s each on 4 vCPUs (Intel Xeon), summing to 26 s.", "VASP, r²SCAN relaxation, 3 runs (8 atoms): from 3.8 min to 6.0 min (both of those: 3×3×3 k-mesh, 3 steps) on 4 vCPUs, summing to 16 min.", "VASP, r²SCAN single point with band energies (8 atoms, 108 k-points, bands at 110 k-points): 2.9 min on 16 vCPUs (Intel Xeon).", "Together these used 2.3 vCPU-hours."]}}